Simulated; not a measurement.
{"formula": "Rb2AlBr5", "space_group": "I4mm", "property": "orbital make-up of the electronic states", "method": {"name": "r²SCAN+rVV10, with Löwdin's projections of the states", "program": "our DFT code", "known_error": "In our tests on 61 crystals, our DFT code and VASP agreed within 0.05 eV on a centre and 1 point on a share nine times in ten, but another choice of orbitals often changes a share by 10 to 60% of itself, and typically moves a centre by 0.1 eV, or by 0.3 for an early metal's d and 0.7 for a metal's p."}, "notes": ["Our DFT code projects the states on free atoms' orbitals, made orthogonal by Löwdin's method, and our own script averages over energy, so counts and shares are approximate.", "A shell's centre is the mean energy of the middle 80% of its filled states, over all its element's atoms, and its marks are the means around their 10% and 90% points. Its count includes its share of the bonds, so a formally empty shell has one too.", "Energies are from the valence-band top, and states are counted down to −17 eV. A shell may have gaps between its marks, so its centre is a mean and needn't be a level. Weight in a distant band can pull a mark far out, and the centre too.", "The shares of the highest filled and the lowest empty state are means over any states that are degenerate with them. Those within 0.3 eV can differ, since a flatter band nearby can outweigh that state.", "These states are calculated without spin–orbit coupling, which would split Br 4p and Rb 4p.", "The remaining notes are on the crystal's structure and ground state.", "The gap of a halide in r²SCAN+rVV10 is typically 25 to 35% too narrow, by our tests."], "caution": "Some of these results are doubtful; see the notes after them.", "structure": {"cell": {"a": 7.635, "c": 9.621}, "sites": [["Rb", "4b", 0, 0.5, 0], ["Al", "2a", 0, 0, 0.2027], ["Br", "2a", 0, 0, 0.962], ["Br", "8c", 0.2231, 0.2231, 0.2548]], "relaxed_in": "r²SCAN+rVV10", "starting_structure": "a calculated one from the Alexandria database"}, "values": {"filled_shells": {"Rb 4p": {"electrons_per_atom": 6.0, "centre_eV": -9.51, "lower_mark_eV": -9.5, "upper_mark_eV": -9.5}, "Al 3p": {"electrons_per_atom": 1.6, "centre_eV": null, "lower_mark_eV": null, "upper_mark_eV": -2.4}, "Br 4p": {"electrons_per_atom": 5.5, "centre_eV": -1.53, "lower_mark_eV": -3.3, "upper_mark_eV": -0.4}}, "shares_within_0.3_eV_of_the_valence_band_top_percent": {"Br 4p": 99, "the rest": 1}, "shares_within_0.3_eV_of_the_conduction_band_bottom_percent": {"Br 4p": 18, "Al 3p": 13, "the rest": 69}, "shares_of_the_highest_filled_state_percent": {"Br 4p": 100}, "shares_of_the_lowest_empty_state_percent": {"Br 4p": 16, "Al 3p": 10, "the rest": 74}}, "ground_state": {"method": "r²SCAN+rVV10", "program": "our DFT code", "energy_above_hull_meV_per_atom": 42, "magnetic_order": "none"}, "notes_on_the_results": {"notes": ["Part of Al 3p lies far down, among the s bands, which pull its lower mark down to −13.9 eV, and can pull its centre too, which comes out at −6.81 eV, so neither is given as a value.", "The highest energy at which Rb 4p holds most of the states is −9.45 eV, and the next band begins 4.25 eV above that.", "The rest of the states lies in shells that aren't named, such as most elements' outer s, or in no orbital, as between the atoms. At the conduction-band bottom it is so large that the named shells are a poor description. Most metals' empty p shells aren't projected on, so their neighbours' counts and shares take in part of that weight."]}, "run_times": {"this_property": ["Our DFT code, r²SCAN+rVV10 single point with density of states (8 atoms, 5×5×5 k-mesh, 11×11×11 k-mesh for the density of states): 38 s on 16 vCPUs (Intel Xeon)."]}}